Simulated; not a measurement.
{"formula": "Gd2AsBr2", "space_group": "P-3m1", "property": "band gap", "method": {"name": "HSE06, without phonons or spin–orbit coupling", "program": "dft", "known_error": "In our tests HSE06 left no gap in two magnets that are measured to have one of about 1 eV or more."}, "notes": ["The calculation keeps the crystal's symmetry, so it could miss a gap that needs orbitals or charges to order, or atoms to pair.", "The remaining notes are on the crystal's structure and ground state.", "Without a U, r²SCAN+rVV10 can turn an insulating oxide or halide with moments into a metal."], "caution": "The crystal's structure or ground state is in some doubt; see the notes after the results.", "values": {"band_gap_eV": 0.0}, "structure": {"cell": {"a": 4.091, "c": 9.884}, "sites": [["Gd", "2d", "1/3", "2/3", 0.1621], ["As", "1a", 0, 0, 0], ["Br", "2d", "1/3", "2/3", 0.657]], "relaxed_in": "r²SCAN+rVV10", "starting_structure": "a calculated one from the Alexandria database"}, "ground_state": {"method": "r²SCAN+rVV10", "program": "dft", "energy_above_hull_meV_per_atom": 0, "band_gap_eV": 0.0, "magnetic_order": "antiferromagnetic"}, "notes_on_the_results": {"notes": ["The remaining notes are on the crystal's structure and ground state.", "r²SCAN+rVV10 can choose the wrong magnetic order in a metal."]}, "run_times": {"this_property": ["HSE06 single point with band energies, 2 runs (5 atoms, 144 k-points, bands at 8 k-points, spin-polarised): 1.8 to 1.9 min each on 16 vCPUs (Intel Xeon).", "PBEsol+U single point, 2 runs (5 atoms, 36 k-points, spin-polarised): 6 to 7 s each on 4 vCPUs (Intel Xeon).", "PBEsol+U search for the lowest filling of the orbitals (5 atoms, 36 k-points, spin-polarised, light settings): 27 s on 4 vCPUs (Intel Xeon).", "Together these used 61 vCPU-minutes."]}}